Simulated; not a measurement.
{"formula": "PdAs2", "space_group": "C2/c", "property": "phonon spectrum", "method": {"name": "harmonic phonons by finite displacements in r²SCAN", "program": "The DFT code for the forces and phonopy 4.13 for the interpolation, with our own scripts for the force constants and sums", "known_error": "In our tests of r²SCAN on insulators without moments, the highest optical frequency at Γ, without any longitudinal shift, was typically 1.3% from the measured one (91 crystals) and the entropy at 298 K 1.2% (62), with nine in ten within about 6 and 4%, but one soft polar mode was 30% too low."}, "notes": ["The force constants are from frozen waves at 6 distinct wavevectors, on a superlattice that is at least 9 Å across.", "The LO–TO splitting is from Born charges and ε∞ found by perturbation theory with r²SCAN.", "On a superlattice under 10 Å across the displacements may be off by 5% or more, since it has few of the long waves on which they rest.", "The sums over the modes are given whether or not the crystal survives to each temperature, and leave out anharmonicity and thermal expansion.", "An instability between the calculated wavevectors could be missed, as could a weak one to a uniform strain.", "The Debye temperature is that of a Debye spectrum with the same mean frequency, and can lie far from the usual one, which rests on the sound waves.", "The dispersion's lines are in the reciprocal axes of the conventional cell, and run from Γ up to the wave that doubles the primitive cell. A point with * is interpolated, which is least sure for the lowest branches, and can make a real mode imaginary. At ζ = 0 the longitudinal modes have their shift for that direction. On a superlattice under 10 Å across, a low mode with * can be off by half or more, as one was in our test of HfVGe.", "Wavevectors q are in the reciprocal axes of the conventional cell."], "caution": "The crystal's structure or ground state is in some doubt; see the notes after the results.", "structure": {"cell": {"a": 7.159, "b": 6.207, "c": 6.223, "beta": 120.17}, "sites": [["Pd", "4c", 0.25, 0.25, 0], ["As", "8f", 0.1958, 0.1154, 0.3337]], "relaxed_in": "r²SCAN", "starting_structure": "a calculated one from the Alexandria database"}, "values": {"has_imaginary_modes": false, "highest_frequency_cm-1": 283, "optical_frequencies_at_gamma_cm-1": [81, 112, 115, 145, 153, 201, 212, 217, 245, 248, 254, 259, 259, 262, 266], "frequencies_at_zone_boundary_cm-1": {"q = (1, 0, 0)": [47, 56, 83, 101, 108, 121, 127, 131, 205, 205, 227, 230, 246, 250, 258, 260, 262, 283], "q = (1/2, 1/2, 0)": [55, 82, 93, 94, 115, 116, 147, 153, 176, 178, 232, 234, 253, 254, 262, 263, 267, 268], "q = (1/2, 1/2, 1/2)": [60, 74, 93, 106, 114, 129, 140, 147, 179, 189, 225, 231, 242, 243, 266, 271, 273, 282], "q = (0, 0, 1/2)": [66, 66, 94, 94, 113, 113, 145, 145, 180, 180, 236, 236, 254, 254, 260, 260, 267, 267], "q = (1, 0, 1/2)": [81, 81, 95, 95, 112, 112, 150, 150, 170, 170, 236, 236, 255, 255, 262, 262, 268, 268]}, "dispersion_cm-1": {"(ζ, 0, 0)": {"ζ = 0": [0, 0, 0, 81, 112, 117, 146, 153, 201, 212, 217, 245, 248, 254, 259, 259, 262, 266], "ζ = 1/4*": [33, 33, 42, 83, 110, 121, 141, 150, 202, 212, 220, 242, 243, 254, 258, 261, 262, 266], "ζ = 1/2*": [51, 53, 72, 88, 103, 125, 136, 141, 204, 210, 224, 238, 239, 252, 258, 262, 263, 268], "ζ = 3/4*": [52, 56, 90, 92, 102, 120, 133, 135, 205, 206, 225, 234, 243, 250, 259, 260, 262, 278], "ζ = 1": [47, 56, 83, 101, 108, 121, 127, 131, 205, 205, 227, 230, 246, 250, 258, 260, 262, 283]}, "(0, ζ, 0)": {"ζ = 0": [0, 0, 0, 85, 112, 115, 145, 155, 204, 212, 217, 245, 248, 254, 259, 260, 262, 266], "ζ = 1/4*": [32, 45, 73, 85, 103, 122, 142, 150, 189, 200, 229, 243, 248, 250, 260, 261, 269, 269], "ζ = 1/2*": [61, 82, 82, 93, 111, 122, 140, 153, 169, 178, 235, 241, 246, 252, 259, 264, 267, 279], "ζ = 3/4*": [68, 78, 81, 99, 102, 118, 132, 138, 189, 191, 231, 242, 244, 252, 256, 261, 264, 283], "ζ = 1": [47, 56, 83, 101, 108, 121, 127, 131, 205, 205, 227, 230, 246, 250, 258, 260, 262, 283]}, "(0, 0, ζ)": {"ζ = 0": [0, 0, 0, 81, 112, 115, 150, 153, 201, 215, 217, 245, 248, 255, 259, 259, 262, 266], "ζ = 1/8*": [17, 28, 40, 82, 111, 115, 146, 154, 199, 208, 224, 244, 249, 255, 255, 261, 263, 267], "ζ = 1/4*": [34, 53, 77, 83, 109, 114, 135, 157, 192, 198, 231, 241, 251, 253, 255, 263, 265, 267], "ζ = 3/8*": [51, 73, 81, 100, 109, 120, 124, 159, 180, 188, 235, 238, 253, 253, 257, 263, 267, 267], "ζ = 1/2": [66, 66, 94, 94, 113, 113, 145, 145, 180, 180, 236, 236, 254, 254, 260, 260, 267, 267]}}, "density_of_states": {"bin_width_cm-1": 20, "percent_of_modes": [0, 1, 4, 7, 10, 9, 7, 7, 4, 6, 1, 10, 15, 18, 1]}, "mean_frequency_cm-1": 179, "mean_frequency_by_element_cm-1": {"Pd": 148, "As": 195}, "debye_temperature_of_the_mean_frequency_K": 344, "widest_gap_cm-1": 0, "zero_point_energy_meV_per_atom": 33.4, "vibrational_free_energy_meV_per_atom": {"50 K": 33, "100 K": 29, "200 K": 12, "298 K": -17, "600 K": -147, "1000 K": -378}, "vibrational_entropy_J_per_K_mol_atoms": {"50 K": 3.2, "100 K": 10.5, "200 K": 23.3, "298 K": 32.2, "600 K": 49.0, "1000 K": 61.6}, "isochoric_heat_capacity_J_per_K_mol_atoms": {"50 K": 6.5, "100 K": 14.8, "200 K": 21.4, "298 K": 23.2, "600 K": 24.5, "1000 K": 24.8}, "isochoric_specific_heat_at_298_K_J_per_g_K": 0.272, "mean_on_site_force_constant_N_per_m": {"Pd": 168, "As": 191}, "rms_displacement_along_one_axis_at_298_K_Å": {"Pd": 0.082, "As": 0.079}, "rms_displacement_along_one_axis_at_0_K_Å": {"Pd": 0.037, "As": 0.038}, "rms_displacement_by_axis_at_298_K_Å": {"Pd": {"a": 0.094, "b": 0.068, "c": 0.067}, "As": {"a": 0.09, "b": 0.069, "c": 0.067}}}, "ground_state": {"method": "r²SCAN", "program": "dft", "energy_above_hull_meV_per_atom": 14, "magnetic_order": "none"}, "notes_on_the_results": {"notes": ["The optical frequencies at Γ are without the shift of the longitudinal modes, which takes none above the highest.", "The zone's boundary is listed only where a wave doubles the cell. The softest mode there has 51% of its kinetic energy on Pd and 49% on As, and moves the atoms mostly along b. Pd moves furthest.", "The spectrum has no gap wider than 6 cm⁻¹.", "The remaining notes are on the crystal's structure and ground state.", "The crystal lies 14 meV per atom above another structure of this formula, a measured one (COD 9012346) in space group Pa-3.", "At its size, the gap in r²SCAN is typically 20 to 40% too narrow, by our tests, and can be under half the real one."]}, "run_times": {"this_property": ["r²SCAN single point (6 atoms, 480 k-points): 46 s on 4 vCPUs (Intel Xeon).", "r²SCAN single point, 51 runs: from 14 s (6 atoms, 480 k-points) to 72 s (12 atoms, 240 k-points) on 16 vCPUs (Intel Xeon), summing to 32 min.", "r²SCAN DFPT permittivity and Born charges with their ground state (6 atoms, 324 k-points, 900-point k-mesh for the density and further k-points of its own for the field's response): 89 s on 16 vCPUs (Intel Xeon).", "phonopy, phonon spectrum and thermal properties from given force constants (6 atoms): 2 s on 4 vCPUs (AMD EPYC).", "phonopy, phonon density of states from given force constants (6 atoms): 1 s on 4 vCPUs (AMD EPYC).", "phonopy, phonon dispersion from given force constants (6 atoms): 1 s on 4 vCPUs (AMD EPYC).", "Together these used 8.9 vCPU-hours."]}}